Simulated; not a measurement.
{"formula": "K2HoScS4", "space_group": "P2/m", "property": "refractive index and optical absorption", "method": {"name": "r²SCAN by independent particles, moved to HSE06's gap, without excitons, local fields, phonons or spin–orbit coupling", "program": "our DFT code", "known_error": "We have no test with 4f electrons held in the core, and in our tests on 54 other crystals with direct gaps over 1.2 eV, it missed the refractive index measured below the gap by 3% on average."}, "notes": ["The 4f electrons of Ho are held in the core, so every transition from or to them is missing, and the real crystal can absorb light below these onsets.", "The onsets share the error of HSE06's gap. In our tests on six semiconductors with 4f electrons in the core, HSE06's gap was narrower than the measured one, mostly an edge of absorption, by 0.35 eV on average and by up to 0.6.", "The remaining notes are on the crystal's structure and ground state.", "Ho is calculated as trivalent, with its 4f electrons held in the core, so their moment and levels are left out. Its PAW file is pslibrary's, regenerated with an added f projector that was set by agreement with VASP.", "The gap in r²SCAN is usually too narrow, but the 4f levels that are left out, above all Pr's and Tb's, can really lie inside a wide gap, and make the real one narrower still."], "structure": {"cell": {"a": 6.794, "b": 3.925, "c": 7.631, "beta": 107.26}, "sites": [["K", "1a", 0, 0, 0], ["K", "1e", 0.5, 0.5, 0], ["Ho", "1f", 0, 0.5, 0.5], ["Sc", "1g", 0.5, 0, 0.5], ["S", "2m", 0.2431, 0, 0.6995], ["S", "2n", 0.2777, 0.5, 0.305]], "relaxed_in": "r²SCAN", "starting_structure": "a calculated one from the Alexandria database"}, "values": {"refractive_index_at_long_wavelengths": 2.2, "electronic_permittivity": 4.85, "refractive_index_at_589_nm": 2.32, "refractive_index_at_589_nm_by_polarisation": {"perpendicular to the ab plane": 2.21, "along b": 2.37, "along a": 2.37}, "birefringence_at_long_wavelengths": 0.124, "birefringence_at_589_nm": 0.163, "abbe_number": 13, "onset_of_direct_absorption_at_1_per_μm_eV": 3.71, "onset_above_band_gap_eV": 0.74, "onset_of_direct_absorption_at_10_per_μm_eV": 3.84, "direct_absorption_at_589_nm_per_μm": 0, "efficiency_of_an_ideal_solar_cell_0.5_μm_thick_by_direct_absorption_percent": 1.2}, "ground_state": {"method": "r²SCAN", "program": "our DFT code", "energy_above_hull_meV_per_atom": 9, "magnetic_order_without_4f_moments": "none"}, "notes_on_the_results": {"notes": ["Every transition is moved up by 0.66 eV, which makes the least direct gap 2.98 eV, as in HSE06. That is also its band gap, to within 0.02 eV.", "The transition across r²SCAN's least direct gap, at Γ, is weak: its Kane energy 2|p|²/m is 0.04 eV, as a mean over polarisations. That is summed over the 2 transitions within about 0.03 eV of the lowest. The first transition at that point whose mean Kane energy is 1 eV or more lies 0.82 eV higher.", "Direct absorption that is under 1 per μm, but can still matter in a thick piece, begins at the least direct gap of 2.98 eV.", "Some polarisation reaches 1 per μm at 3.41 eV, and at 3.78 eV all of them do, a spread of 0.38 eV. The first polarisation lies along b and the last at 18° from c, 90° apart.", "Up to 10 eV, the mean ε₂, smoothed by 0.1 eV, has peaks of 7.4 at 4.2 eV, 5.8 at 6.1 eV, 5.3 at 6.8 eV and 5.6 at 8.1 eV.", "Sunlight (AM1.5G) offers 2.0 mA/cm² above the band gap of 2.97 eV, of which a film 500 nm thick on a mirror, with no reflection at its front, absorbs 0.5. With only the radiative loss of a perfect absorber with that gap, a film's efficiency would be 1.2%."]}, "run_times": {"this_property": ["Our DFT code, HSE06 single point with band energies (8 atoms, 50 k-points, bands at 4 k-points): 71 s on 16 vCPUs (Intel Xeon).", "Our DFT code, r²SCAN single point with independent-particle optics (8 atoms, 96 k-points, 48-point k-mesh for the optics, 79 bands, k·p interpolation between the k-points): 79 s on 4 vCPUs (Intel Xeon).", "Our DFT code, r²SCAN single point with independent-particle optics (8 atoms, 96 k-points, 1 k-point for the optics, 25 empty bands): 18 s on 4 vCPUs (Intel Xeon).", "Together these used 25 vCPU-minutes."]}}